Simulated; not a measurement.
{"formula": "Ca2Pt4CuSb3", "space_group": "P-4m2", "property": "optical response and colour of a metal", "method": {"name": "r²SCAN", "program": "dft", "known_error": "In our tests on 21 metals, its reflectance near 633 nm missed the measured one by 4 percentage points in the median, but by 19 to 28 in copper, TiN and AuAl₂, and in an earlier test by 38 in VN."}, "notes": ["The spectrum is that of independent particles, without local fields or spin–orbit coupling. The free electrons' damping isn't calculated, but taken as 0.1 eV. The transitions between bands are smeared by 0.1 eV, and their lifetimes, which would smooth peaks and dips, are left out.", "A reflectance is a flat surface's at normal incidence, and the colour is that of its mirror reflection in daylight. They and ε are means over polarisations. The film is free-standing and has that mean ε, and the sunlight is AM1.5G. The sphere is far smaller than the wavelength, and a value for a range is a mean over photon energy.", "The lowest plasmon is taken as the first energy at which ε₁ rises through zero with an ε₂ under 2, or under 5 if that zero is sharp. The strongest peak of energy loss can lie far higher. Over 8 eV ε₁ often grazes zero, so the plasmon can be many eV wide, and another zero could have counted. Its energy hasn't been tested against measurement."], "values": {"unscreened_plasma_energy_of_free_electrons_eV": 4.26, "least_unscreened_plasma_energy_over_polarisations_eV": 3.31, "polarisation_of_plasmon_and_onset": "across c", "lowest_plasmon_eV": 13.85, "interband_onset_eV": null, "reflectance_percent": {"450 nm": 45, "550 nm": 45, "633 nm": 51, "650 nm": 51}, "permittivity_at_633_nm": {"ε1": -3.3, "ε2": 13}, "interband_ε2": {"0.5 eV": 53, "0.75 eV": 28, "1 eV": 19, "1.25 eV": 18, "1.5 eV": 19, "2 eV": 12, "3 eV": 10, "5 eV": 6.4}, "plasmonic_quality_−ε1/ε2_at_633_nm": 0.25, "colour_CIELAB": {"L*": 74, "a*": 4, "b*": 2, "C*": 4}, "sunlight_absorbed_by_an_opaque_piece_percent": 45, "daylight_through_a_10_nm_film_percent": 39, "width_of_hyperbolic_range_eV": 0.0, "absorption_of_a_small_sphere_in_water_um2_per_um3": {"400 to 700 nm": 21, "700 to 1350 nm": 8.2}, "mean_interband_ε2_from_800_to_2500_nm": 24}, "structure": {"cell": {"a": 4.489, "c": 10.534}, "sites": [["Ca", "2g", 0, 0.5, 0.2555], ["Pt", "1a", 0, 0, 0], ["Pt", "1b", 0.5, 0.5, 0], ["Pt", "2g", 0, 0.5, 0.6229], ["Cu", "1c", 0.5, 0.5, 0.5], ["Sb", "1d", 0, 0, 0.5], ["Sb", "2g", 0, 0.5, 0.8651]], "relaxed_in": "r²SCAN", "starting_structure": "a calculated one from the Alexandria database"}, "ground_state": {"method": "r²SCAN", "program": "dft", "energy_above_hull_meV_per_atom": 63, "magnetic_order": "none"}, "notes_on_the_results": {"notes": ["The free electrons' plasma energy is 4.26 eV (4.7 across c and 3.3 along c). The plasmon is given for light polarised across c, where the crystal conducts best. That polarisation's ε₁ first rises through zero at 1.75 eV, but with an ε₂ of 11 that is too damped to count as a plasmon. The lowest zero that is sharp, or has little loss, is the plasmon at 13.85 eV.", "For light polarised across c, the ε₂ of the transitions between bands is already over 1 at 0.3 eV, the lowest energy that is looked at, so no onset is given. A clear window, in which it stays under 1 just above the plasmon, is looked for only where the plasmon lies under 5 eV.", "At 633 nm, by axis, ε is 1.3 + 11i across c and −12 + 17i along c. Depending on the polarisation, it reflects 42% across c and 68% along c, a contrast of 26 points.", "The absorption of a small sphere of it in water has no strong, clear peak between 0.5 and 5 eV, but rises to 60 μm² per μm³ by 5 eV. The sphere's plasmon needs ε₁ near −3.5 and a small ε₂.", "From 5.57 eV to 7.25 eV, ε₁ is negative for one polarisation and positive for another, and that is the widest of several such stretches. But to count as hyperbolic it has to be larger in size than ε₂ in both, and no such range is 0.05 eV wide. Within that stretch it comes nearest at 5.92 eV, where ε is 0.62 + 5.5i across c and −0.66 + 5.9i along c."]}, "run_times": {"this_property": ["r²SCAN single point with independent-particle optics (10 atoms, 294 k-points, 147-point k-mesh for the optics, 172 bands, k·p interpolation between the k-points): 2.6 min on 4 vCPUs (Intel Xeon)."]}}